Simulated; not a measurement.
{"formula": "MnPd8Cu2", "space_group": "C2/m", "property": "Bader charges", "method": {"name": "r²SCAN, with Bader's analysis of the density", "program": "our DFT code", "known_error": "In our tests on over 100 crystals, our DFT code's and VASP's mean charges of an element differed by 0.01 e in the median, and by about 0.3 e at most, in perchlorates, where our DFT code's match a calculation with all the electrons."}, "notes": ["Sites are numbered by element in the order of the structure's list, and are given only where an element's atoms differ by 0.05 e or more.", "A Bader charge is not an oxidation state: in a salt it's usually smaller, and in an alloy it also counts how the atoms share the space.", "Our own script averages the atoms' charges, and gives any maximum of the density on a bond between two like atoms of a non-metal or metalloid to those atoms.", "Electrons between the atoms, as in an electride, count as an atom's unless the density has a maximum there.", "The remaining notes are on the crystal's structure and ground state.", "r²SCAN can give a metal moments that are too large, or that the real one lacks, and can choose the wrong order."], "values": {"mean_charges_e": {"Mn": 0.98, "Pd": -0.19, "Cu": 0.27}, "charges_of_unlike_sites_e": {"Pd1": -0.17, "Pd2": -0.16, "Pd3": -0.23, "Pd4": -0.19}, "mean_basin_volumes_Å3": {"Mn": 10.7, "Pd": 15.6, "Cu": 11.3}}, "structure": {"cell": {"a": 13.797, "b": 3.874, "c": 6.161, "beta": 106.72}, "sites": [["Mn", "2a", 0, 0, 0], ["Pd", "4i", 0.096, 0, 0.4573], ["Pd", "4i", 0.1821, 0, 0.9153], ["Pd", "4i", 0.3595, 0, 0.806], ["Pd", "4i", 0.4529, 0, 0.2698], ["Cu", "4i", 0.2729, 0, 0.3639]], "relaxed_in": "r²SCAN", "starting_structure": "a calculated one from the Alexandria database"}, "ground_state": {"method": "r²SCAN", "program": "our DFT code", "energy_above_hull_meV_per_atom": 14, "magnetic_order": "antiferromagnetic"}, "run_times": {"this_property": ["Our DFT code, r²SCAN single point with Bader charges (22 atoms, 300 k-points, spin-polarised): 1.8 min on 16 vCPUs (AMD EPYC)."]}}